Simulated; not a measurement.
{"formula": "Sr2MgNi16", "space_group": "R3m", "property": "magnetic ground state among collinear orders", "method": {"name": "r²SCAN", "program": "dft", "known_error": "On metals of V to Ni other than oxides and halides in our tests, it told rightly whether a magnet has a net moment or is an antiferromagnet in 82 of 96, made strong magnets' net moments 14% too large on average, and gave moments to 13 of 22 that have no magnetic order. Its competing phases and elements may have used any of our builds. Put on one zero, their energies agreed within 0.13 meV per atom in nine of ten, but about one magnetic run in fifty ended in another state."}, "notes": ["The moments are spins alone, and a site's is that within a sphere whose radius is about 0.4 of its atom's shortest bond.", "A label such as Sr1 counts that element's sites, in the structure's order.", "Moments that are too large can reverse the polarisation's sign, as they do in iron.", "In our tests r²SCAN made most magnetic metals' net moments too large, a few by over half. A weak moment can be several times too large, and even a large one may not be real."], "caution": "Some of these results are doubtful; see the notes after them.", "values": {"magnetic_order": "ferromagnetic", "kind_of_order_is_decided_in_this_method": true, "net_moment_μB_per_formula_unit": 8.64, "magnetisation_T": 0.41, "site_moments_μB": {"Sr1": -0.05, "Sr2": -0.06, "Ni1": 0.64, "Ni2": 0.62, "Ni3": 0.59, "Ni4": 0.6, "Ni5": 0.69}, "spin_polarisation_at_fermi_level_percent": -71, "list_of_orders": [{"order": "parallel spins", "energy_meV_per_magnetic_atom": 0}, {"order": "spins opposed in none of the Ni4–Ni5 pairs at 2.37 Å and all at 2.39 Å (0.5 μB on Ni)", "energy_meV_per_magnetic_atom": 40}, {"order": "spins opposed in all of the Ni4–Ni5 pairs at 2.37 Å and none at 2.39 Å (0.5 μB on Ni)", "energy_meV_per_magnetic_atom": 41}, {"order": "no moments", "energy_meV_per_magnetic_atom": 57}]}, "structure": {"cell": {"a": 8.435, "c": 12.096}, "sites": [["Sr", "3a", 0, 0, 0], ["Sr", "3a", 0, 0, 0.305], ["Mg", "3a", 0, 0, 0.559], ["Ni", "3a", 0, 0, 0.7557], ["Ni", "9b", 0.1621, 0.8379, 0.8323], ["Ni", "9b", 0.1688, 0.8312, 0.1448], ["Ni", "9b", 0.1699, 0.8301, 0.4884], ["Ni", "18c", 0.0446, 0.3783, 0.3224]], "relaxed_in": "r²SCAN", "starting_structure": "a calculated one from the Alexandria database"}, "ground_state": {"method": "r²SCAN", "program": "dft", "energy_above_hull_meV_per_atom": 41}, "notes_on_the_results": {"notes": ["By their coarse meshes of k-points, the list's energies can be several meV off.", "The polarisation is averaged over about 0.1 eV, and is negative since it favours the minority spin.", "This is the lowest state found from 29 collinear starts. The list's distances and energies, per Ni, are from rougher runs with fewer k-points, on the structure relaxed from parallel spins. With the two compared states relaxed and with the full k-points, the best other state lies 38 meV per Ni higher."]}}